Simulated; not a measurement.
{"formula": "DyTc2", "space_group": "P6_3/mmc", "property": "electric field gradients and quadrupole couplings", "method": {"name": "r²SCAN", "program": "our DFT code", "known_error": "In our tests on 74 crystals, 83 quadrupole couplings of various elements lay typically 10% from the measured ones, and within 25% four times in five, though small ones can be far off."}, "notes": ["The gradients are for atoms at rest. Vzz is the tensor's principal value of largest size. A coupling is the size of eQVzz/h, for the isotope's tabulated quadrupole moment Q (Stone, IAEA, INDC(NDS)-0833, 2021). A site's number counts its element's sites in the structure's order.", "In our tests on five metals of lanthanides with 4f in the core, each relaxed in both codes, our DFT code's and VASP's gradients at atoms other than the lanthanide and Pt differed by up to a quarter, and small ones and their asymmetries by more.", "Any hyperfine field from the 4f moments of Dy is left out.", "The remaining notes are on the crystal's structure and ground state.", "Dy is calculated as trivalent, with its 4f electrons held in the core, so their moment and levels are left out. Its PAW file is pslibrary's, regenerated with an added f projector that was set by agreement with VASP."], "structure": {"cell": {"a": 5.349, "c": 8.81}, "sites": [["Dy", "4f", "1/3", "2/3", 0.0625], ["Tc", "2a", 0, 0, 0], ["Tc", "6h", 0.8288, 0.6576, 0.25]], "relaxed_in": "r²SCAN", "starting_structure": "a calculated one from the Materials Project"}, "values": {"sites": {"Dy": {"Vzz_1e21_V_per_m2": null}, "Tc1": {"Vzz_1e21_V_per_m2": -7.64, "asymmetry": 0.0, "Vzz_axis": "along c", "isotope": "99Tc", "quadrupole_coupling_size_MHz": 23.8, "highest_NQR_line_MHz": 3.97}, "Tc2": {"Vzz_1e21_V_per_m2": -3.23, "asymmetry": 0.51, "Vzz_axis": "at right angles to c", "isotope": "99Tc", "quadrupole_coupling_size_MHz": 10.1, "highest_NQR_line_MHz": 1.64}}}, "ground_state": {"method": "r²SCAN", "program": "our DFT code", "energy_above_hull_meV_per_atom": 0, "magnetic_order_without_4f_moments": "none"}, "notes_on_the_results": {"notes": ["In 10²¹ V/m², Vzz comes out as +1.42 (asymmetry 0.00) at Dy. That isn't given as a value, since the 4f electrons are frozen as a round shell, which leaves out their own gradient.", "At Tc2, a coarser mesh of k-points changes the gradient by 7%.", "By Löwdin's projections, Tc1's d orbitals hold 6.13 electrons, and dxy + dx²−y² − (dxz + dyz)/2 − dz² is +0.16, with z along the axis of Vzz; Tc2's d orbitals hold 6.11 electrons, and dxy + dx²−y² − (dxz + dyz)/2 − dz² is +0.16, with z along the axis of Vzz. These counts move charge from anions to cations, so they compare only between sites with like neighbours, and to about 0.03 electron. A positive imbalance makes Vzz more positive, but uneven p orbitals, which aren't counted, often outweigh it."]}, "run_times": {"this_property": ["Our DFT code, r²SCAN single point with electric field gradients (12 atoms, 1,152 k-points): 13 s on 16 vCPUs (AMD EPYC).", "Our DFT code, r²SCAN single point with electric field gradients (12 atoms, 486 k-points): 16 s on 4 vCPUs (AMD EPYC).", "Our DFT code, r²SCAN single point (12 atoms, 486 k-points): 32 s on 4 vCPUs (AMD EPYC).", "Together these used 6.7 vCPU-minutes."]}}